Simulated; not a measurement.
{"formula": "Ba2InGe2", "space_group": "C2/m", "property": "electric field gradients and quadrupole couplings", "method": {"name": "r²SCAN", "program": "dft", "known_error": "In our tests on 74 crystals, 83 quadrupole couplings of various elements lay typically 10% from the measured ones, and within 25% four times in five, though small ones can be far off."}, "notes": ["The gradients are for atoms at rest. Vzz is the tensor's principal value of largest size. A coupling is the size of eQVzz/h, for the isotope's tabulated quadrupole moment Q (Stone, IAEA, INDC(NDS)-0833, 2021). A site's number counts its element's sites in the structure's order.", "Spin–orbit coupling is left out, which can move the gradients at and beside In. In our tests it moved some heavy elements' by next to nothing, and Bi's in Bi₂Se₃ by over half."], "caution": "Some of these results are doubtful; see the notes after them.", "values": {"sites": {"Ba1": {"Vzz_1e21_V_per_m2": 9.75, "asymmetry": 0.47, "isotope": "137Ba", "quadrupole_coupling_size_MHz": 55.7, "highest_NQR_line_MHz": 28.9}, "Ba2": {"Vzz_1e21_V_per_m2": 2.22, "asymmetry": 0.97, "isotope": "137Ba", "quadrupole_coupling_size_MHz": 12.7, "highest_NQR_line_MHz": 7.25}, "In": {"Vzz_1e21_V_per_m2": -3.0, "asymmetry": 0.84, "Vzz_axis": "along a", "isotope": "115In", "quadrupole_coupling_size_MHz": 56.0, "highest_NQR_line_MHz": 8.78}, "Ge1": {"Vzz_1e21_V_per_m2": 2.51, "asymmetry": 0.78, "isotope": "73Ge", "quadrupole_coupling_size_MHz": 11.9, "highest_NQR_line_MHz": 1.88}, "Ge2": {"Vzz_1e21_V_per_m2": -9.36, "asymmetry": 0.73, "isotope": "73Ge", "quadrupole_coupling_size_MHz": 44.4, "highest_NQR_line_MHz": 7.06}}}, "structure": {"cell": {"a": 12.838, "b": 4.816, "c": 11.766, "beta": 117.47}, "sites": [["Ba", "4i", 0.1198, 0, 0.4282], ["Ba", "4i", 0.2705, 0, 0.8449], ["In", "4i", 0.4815, 0, 0.2042], ["Ge", "4i", 0.0557, 0, 0.9365], ["Ge", "4i", 0.4048, 0, 0.3899]], "relaxed_in": "r²SCAN", "starting_structure": "a calculated one from the Alexandria database"}, "ground_state": {"method": "r²SCAN", "program": "dft", "energy_above_hull_meV_per_atom": 74, "magnetic_order": "none"}, "notes_on_the_results": {"notes": ["By Löwdin's projections, In's p orbital along the axis of Vzz holds 0.75 electrons, and the two across it 0.65 each on average. These counts move charge from anions to cations, so they compare only between sites with like neighbours, and to about 0.03 electron. In our tests an imbalance of under 0.2 electron followed the gradient poorly.", "At Ba1, Ba2, Ge1 and Ge2, a coarser mesh of k-points may change the gradient by up to a quarter, or by 0.04 × 10²¹ V/m² where it is small.", "Where the asymmetry is near 1, Vzz's sign and axis say little."]}, "run_times": {"this_property": ["r²SCAN single point with electric field gradients, 2 runs (10 atoms): 21 s (675 k-points) and 46 s (1,512 k-points) on 16 vCPUs (AMD EPYC).", "r²SCAN single point (10 atoms, 288 k-points): 20 s on 16 vCPUs (Intel Xeon).", "Together these used 23 vCPU-minutes."]}}